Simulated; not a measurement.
{"formula": "Dy3Os", "space_group": "Pnma", "property": "optical response and colour of a metal", "method": {"name": "r²SCAN", "program": "our DFT code", "known_error": "In our tests on 21 metals, its reflectance near 633 nm missed the measured one by 4 percentage points in the median, but by 19 to 28 in copper, TiN and AuAl₂, and in an earlier test by 38 in VN."}, "notes": ["The spectrum is that of independent particles, without local fields or spin–orbit coupling. The free electrons' damping isn't calculated, but taken as 0.1 eV. The transitions between bands are smeared by 0.1 eV, and their lifetimes, which would smooth peaks and dips, are left out.", "A reflectance is a flat surface's at normal incidence, and the colour is that of its mirror reflection in daylight. They and ε are means over polarisations. The film is free-standing and has that mean ε, and the sunlight is AM1.5G. The sphere is far smaller than the wavelength, and a value for a range is a mean over photon energy.", "The 4f electrons of Dy are held in the core, so every transition from or to them is missing.", "The lowest plasmon is taken as the first energy at which ε₁ rises through zero with an ε₂ under 2, or under 5 if that zero is sharp. The strongest peak of energy loss can lie far higher. Over 8 eV ε₁ often grazes zero, so the plasmon can be many eV wide, and another zero could have counted. Its energy hasn't been tested against measurement.", "The remaining notes are on the crystal's structure and ground state.", "Dy is calculated as trivalent, with its 4f electrons held in the core, so their moment and levels are left out. Its PAW file is pslibrary's, regenerated with an added f projector that was set by agreement with VASP.", "The ground state's values with spin–orbit coupling are our DFT code's without it, plus the changes that VASP finds in r²SCAN, since our DFT code can't add it with our PAW files that hold 4f electrons in the core."], "structure": {"cell": {"a": 7.348, "b": 9.024, "c": 6.325}, "sites": [["Dy", "4c", 0.0423, 0.25, 0.129], ["Dy", "8d", 0.1739, 0.0637, 0.6696], ["Os", "4c", 0.3845, 0.25, 0.9639]], "relaxed_in": "r²SCAN", "starting_structure": "a calculated one from the Materials Project"}, "values": {"unscreened_plasma_energy_of_free_electrons_eV": 2.11, "polarisation_of_plasmon_and_onset": "none, as they are those of the mean ε", "lowest_plasmon_eV": 13.27, "interband_onset_eV": null, "reflectance_percent": {"450 nm": 53, "550 nm": 53, "633 nm": 52, "650 nm": 52}, "permittivity_at_633_nm": {"ε1": 3.5, "ε2": 21}, "interband_ε2": {"0.5 eV": 68, "0.75 eV": 48, "1 eV": 38, "1.25 eV": 26, "1.5 eV": 19, "2 eV": 21, "3 eV": 16, "5 eV": 6.5}, "colour_CIELAB": {"L*": 77, "a*": 0, "b*": -1, "C*": 1}, "sunlight_absorbed_by_an_opaque_piece_percent": 44, "daylight_through_a_10_nm_film_percent": 22, "width_of_hyperbolic_range_eV": 0.0, "absorption_of_a_small_sphere_in_water_um2_per_um3": {"400 to 700 nm": 13, "700 to 1350 nm": 5.7}, "mean_interband_ε2_from_800_to_2500_nm": 38}, "ground_state": {"method": "r²SCAN", "program": "our DFT code", "energy_above_hull_meV_per_atom": 0, "magnetic_order_without_4f_moments": "none"}, "notes_on_the_results": {"notes": ["The mean ε₁ first rises through zero at 0.28 eV, but with an ε₂ of 124 that is too damped to count as a plasmon. The lowest zero that is sharp, or has little loss, is the plasmon at 13.27 eV.", "The mean ε₂ of the transitions between bands is already over 1 at 0.3 eV, the lowest energy that is looked at, so no onset is given. A clear window, in which it stays under 1 just above the plasmon, is looked for only where the plasmon lies under 5 eV.", "At 633 nm, depending on the polarisation, it reflects 54% along a, 51% along b and 52% along c, a contrast of 3 points.", "The absorption of a small sphere of it in water has no strong, clear peak between 0.5 and 5 eV, but rises to 83 μm² per μm³ by 5 eV. The sphere's plasmon needs ε₁ near −3.5 and a small ε₂.", "From 0.3 eV, the lowest energy that is looked at, to 1.11 eV, ε₁ is negative for one polarisation and positive for another, and that is the widest of several such stretches. But to count as hyperbolic it has to be larger in size than ε₂ in both, and no such range is 0.05 eV wide. Within that stretch it comes nearest at 0.80 eV, where ε is 3.4 + 44i along a, 5.7 + 45i along b and −7.3 + 51i along c."]}, "run_times": {"this_property": ["Our DFT code, r²SCAN single point with independent-particle optics (16 atoms, 144 k-points, 195 empty bands): 60 min on 4 vCPUs (AMD EPYC)."]}}